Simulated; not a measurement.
{"formula": "KSmP4O12", "space_group": "C2/c", "property": "large polarons", "method": {"name": "r²SCAN, by Fröhlich's model and Feynman's solution of it, from the band masses, the Born charges and the vibrations at Γ", "program": "our DFT code", "known_error": "In our tests on six simple semiconductors and halides, the electrons' coupling lay within 20% of the value that follows from measurements in five (listed by Devreese, arXiv:cond-mat/0004497) and was half of it in CuCl (whose measured phonon we took from memory), and holes, edges of d or f bands and compounds of Pb, Bi or Po weren't tested; none of those tests used our PAW files with 4f in the core."}, "notes": ["With 4f held in the core, the band edges are those of the other electrons, and the real crystal may have a 4f level between them.", "Masses are in electron masses, at the polar phonons' energy from each band edge, and α is the Fröhlich coupling. The model leaves out short-range forces, which can trap a carrier whatever its α.", "Here k is in the reciprocal vectors of the cell that is given.", "The remaining notes are on the crystal's structure and ground state.", "Sm is calculated as trivalent, with its 4f electrons held in the core, so their moment and levels are left out. Its PAW file is pslibrary's, regenerated with an added f projector that was set by agreement with VASP.", "Sm's empty 4f level may really lie below the conduction band, and narrow the gap.", "The gap in r²SCAN is usually too narrow, unless a real 4f level lies inside it."], "caution": "Some of these results are doubtful; see the notes after them.", "values": {"electron_frohlich_coupling": null, "electron_polaron_binding_meV": null, "electron_polaron_mass_m_e": null, "hole_frohlich_coupling": null, "hole_polaron_binding_meV": null, "hole_polaron_mass_m_e": null, "mean_longitudinal_polar_phonon_meV": null}, "structure": {"cell": {"a": 7.866, "b": 12.402, "c": 10.566, "beta": 110.7}, "sites": [["K", "4e", 0, 0.1838, 0.25], ["Sm", "4e", 0, 0.8804, 0.25], ["P", "8f", 0.0422, 0.3287, 0.9996], ["P", "8f", 0.2172, 0.4772, 0.4402], ["O", "8f", 0.0595, 0.2437, 0.5974], ["O", "8f", 0.0691, 0.4278, 0.9132], ["O", "8f", 0.0932, 0.3728, 0.4281], ["O", "8f", 0.151, 0.0135, 0.4184], ["O", "8f", 0.2112, 0.2988, 0.1133], ["O", "8f", 0.2192, 0.0259, 0.6757]], "relaxed_in": "r²SCAN", "starting_structure": "a measured one from the Crystallography Open Database"}, "ground_state": {"method": "r²SCAN", "program": "our DFT code", "energy_above_hull_meV_per_atom": 0, "magnetic_order_without_4f_moments": "none"}, "notes_on_the_results": {"notes": ["A polar vibration is so soft that the coupling depends on small errors in the forces. The lowest polar one lies at 11 cm⁻¹, and its kinetic energy is 70% K and 19% O. Adding (2.5 meV)² to the square of each vibration's energy changes the coupling by more than our limit of 8%.", "ε∞ is 2.59 and ε₀ is too large to be sure of, and 1/ε∞ − 1/ε₀, as a mean over directions, is 0.319. The longitudinal polar modes that screen most lie between 3 and 158 meV. One mean stands for them only roughly. Of all this, only ε∞ counts as a value.", "Electrons, at Γ: the conductivity mass is 0.52, and α uses ⟨√m⟩² = 0.52. Summed over the polar modes, α is 7.25, and with a mean phonon of 24 meV the length √(ħ/2mω) is 17.6 Å. The polaron is bound by 200 meV, and its mass is 9.1. The polaron's binding and mass are unsure, since so strongly coupled a carrier may well trap itself and hop, which a large polaron's model doesn't describe. None of these numbers for the electrons counts as a value, since they rest on that soft vibration.", "Holes, at Γ: the conductivity mass is 3.7, and α uses ⟨√m⟩² = 5.0. Summed over the polar modes, α is 22.91, and with a mean phonon of 24 meV the length √(ħ/2mω) is 5.7 Å. The polaron is bound by 1380 meV, and its mass is 51000. With the band's anisotropy, the coupling is taken to add to the polaron's mass as α = 29.24 would in a round band. By direction and band, the masses run from about 1.7 to 12 or more, so one mass stands for them only roughly. The polaron's binding and mass are unsure, since so strongly coupled a carrier may well trap itself and hop, which a large polaron's model doesn't describe. None of these numbers for the holes counts as a value, since they rest on that soft vibration, and since in r²SCAN another valley at the zone-boundary point k = (0.5, 0.5, 0), or a flat stretch of the band, lies within 0.05 eV of their edge, and the model leaves that out.", "The lowest vibration at Γ, at 11 cm⁻¹, is too near zero to tell whether the crystal would distort."]}, "run_times": {"this_property": ["Our DFT code, r²SCAN DFPT Γ-point phonons, permittivity and Born charges with their ground state (36 atoms, 3×3×3 k-mesh): 28 min on 16 vCPUs (Intel Xeon).", "Our DFT code, r²SCAN single point with band energies, 4 runs (36 atoms, 3×3×3 k-mesh): from 9 s (bands at 7 k-points) to 39 s (bands at 105 k-points) on 16 vCPUs (Intel Xeon), summing to 77 s.", "Together these used 7.7 vCPU-hours."]}}